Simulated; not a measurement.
{"material": "amorphous Sn₀.₉Mg₀.₁O₁.₉ on GaN", "family": "amorphous insulators on GaN and silicon carbide", "design": {"channel": "GaN", "host": "Sn", "guest": "Mg", "share": 0.1, "nitrogen": 0}, "what": "one periodic stack of amorphous Sn₀.₉Mg₀.₁O₁.₉ and GaN(0001), with two interfaces", "formula": "Ga120Mg4Sn36H18N120O85", "method": "Quenched from the melt with the learned potential PET-MAD, and partly relaxed in r²SCAN with the channel's inner planes held. The barriers use this stack's line-up, HSE06 edges for the channel, and dielectric-dependent PBE0 edges for the vibrating glass. The channel is two mirrored halves, whose backs are capped with hydrogen and face each other across a gap.", "check_against_measurements": {"summary": "Barriers for holes were compared with 18 photoemission values from three groups, mostly of simple oxides on GaN. A change of insulator within one group's values was 0.63 eV off, against 1.03 eV for predicting no change, but among the metal oxides alone it was hardly better than predicting no change. Barriers for electrons failed the same check (1.6 eV off, no better than no change), and oxynitrides, the interface's own dipole and the other properties are unchecked.", "properties": {"barrier for holes": {"bar": "missed, with an error in a change of 0.63 eV, where 0.5 was allowed and predicting no change gives 1.03", "least_change_taken_as_resolved": "0.65 eV"}}, "failed": {"barrier for electrons": "an error in a change of 1.63 eV, against a bar of 0.50 and 1.60 for predicting no change"}}, "known_limit": "Against 12 measured cases on GaN and SiC, ten of this method's conduction edges were within about 0.8 eV, as often high as low. MgO's was about 3 eV too low, and that of an oxide of Al and Ti 1.5 eV too high. So a change in the barrier for electrons between insulators was no better than predicting none.", "caveats": ["By our own rule, a cell is partly crystallised if its cations' strongest Bragg peak is over half a perfect crystal's. Glassy ones have 0.15 to 0.4 of it, and some lie between.", "The hybrid's gaps of these glasses can miss those of real films by about 2 eV either way. Silica's is 9.9 eV against a measured 8.9 (Afanas'ev and Stesmans, 2000), and MgO's barriers on GaN are 2.3 eV for holes and 0.1 for electrons, against a measured 1.2 and 2.8 (Supardan and colleagues, 2019)."], "quench_ps": 13.8, "partly_crystallised": false, "strongest_bragg_peak_of_the_cations": 0.229, "barriers_ev": {"electrons": -1.003, "holes": 1.018}, "r2scan_gap_at_one_k_point_ev": 1.348, "largest_force_left_ev_angstrom": 0.054, "structure_from_learned_potential": {"lattice_angstrom": [[9.567, 5.524, 0.0], [-9.567, 5.524, 0.0], [0.0, 0.0, 46.637]], "sites_fractional": [["Ga", 0.9967, 0.5011, 0.6009], ["Ga", 0.1669, 0.8373, 0.603], ["Ga", 0.9986, 0.0001, 0.6009], ["Ga", 0.1636, 0.3349, 0.6013], ["Ga", 0.3335, 0.6682, 0.6009], ["Ga", 0.3332, 0.1666, 0.6013], ["Ga", 0.4972, 0.4995, 0.6018], ["Ga", 0.6639, 0.8342, 0.6002], ["Ga", 0.4972, 0.9994, 0.6024], ["Ga", 0.6656, 0.3364, 0.6006], ["Ga", 0.8339, 0.6677, 0.6012], ["Ga", 0.8324, 0.1675, 0.6007], ["N", 0.1657, 0.6685, 0.5888], ["N", 0.3335, 0.0009, 0.5876], ["N", 0.1667, 0.1692, 0.5884], ["N", 0.3315, 0.5001, 0.5876], ["N", 0.4978, 0.8351, 0.5871], ["N", 0.4977, 0.3345, 0.5873], ["N", 0.6642, 0.6662, 0.5884], ["N", 0.8317, 0.0009, 0.5871], ["N", 0.6642, 0.1666, 0.5886], ["N", 0.832, 0.5009, 0.5866], ["N", 0.0006, 0.8347, 0.5873], ["N", 0.998, 0.3345, 0.5873], ["Ga", 0.1665, 0.6674, 0.5465], ["Ga", 0.3333, 0.9998, 0.5462], ["Ga", 0.1669, 0.167, 0.5463], ["Ga", 0.3333, 0.5, 0.546], ["Ga", 0.4997, 0.8339, 0.5457], ["Ga", 0.4995, 0.3335, 0.5459], ["Ga", 0.6664, 0.6663, 0.5462], ["Ga", 0.8334, 0.0001, 0.5457], ["Ga", 0.666, 0.1663, 0.5463], ["Ga", 0.8333, 0.5002, 0.5456], ["Ga", 0.0005, 0.8334, 0.5461], ["Ga", 0.9999, 0.3336, 0.5458], ["N", 0.0, 0.5, 0.5322], ["N", 0.1667, 0.8333, 0.5322], ["N", 0.0, 0.0, 0.5322], ["N", 0.1667, 0.3333, 0.5322], ["N", 0.3333, 0.6667, 0.5322], ["N", 0.3333, 0.1667, 0.5322], ["N", 0.5, 0.5, 0.5322], ["N", 0.6667, 0.8333, 0.5322], ["N", 0.5, 0.0, 0.5322], ["N", 0.6667, 0.3333, 0.5322], ["N", 0.8333, 0.6667, 0.5322], ["N", 0.8333, 0.1667, 0.5322], ["Ga", 0.0, 0.5, 0.4902], ["Ga", 0.1667, 0.8333, 0.4902], ["Ga", 0.0, 0.0, 0.4902], ["Ga", 0.1667, 0.3333, 0.4902], ["Ga", 0.3333, 0.6667, 0.4902], ["Ga", 0.3333, 0.1667, 0.4902], ["Ga", 0.5, 0.5, 0.4902], ["Ga", 0.6667, 0.8333, 0.4902], ["Ga", 0.5, 0.0, 0.4902], ["Ga", 0.6667, 0.3333, 0.4902], ["Ga", 0.8333, 0.6667, 0.4902], ["Ga", 0.8333, 0.1667, 0.4902], ["N", 0.1667, 0.6667, 0.4765], ["N", 0.3333, 1.0, 0.4765], ["N", 0.1667, 0.1667, 0.4765], ["N", 0.3333, 0.5, 0.4765], ["N", 0.5, 0.8333, 0.4765], ["N", 0.5, 0.3333, 0.4765], ["N", 0.6667, 0.6667, 0.4765], ["N", 0.8333, 1.0, 0.4765], ["N", 0.6667, 0.1667, 0.4765], ["N", 0.8333, 0.5, 0.4765], ["N", 0.0, 0.8333, 0.4765], ["N", 1.0, 0.3333, 0.4765], ["Ga", 0.1667, 0.6667, 0.4346], ["Ga", 0.3333, 1.0, 0.4346], ["Ga", 0.1667, 0.1667, 0.4346], ["Ga", 0.3333, 0.5, 0.4346], ["Ga", 0.5, 0.8333, 0.4346], ["Ga", 0.5, 0.3333, 0.4346], ["Ga", 0.6667, 0.6667, 0.4346], ["Ga", 0.8333, 1.0, 0.4346], ["Ga", 0.6667, 0.1667, 0.4346], ["Ga", 0.8333, 0.5, 0.4346], ["Ga", 0.0, 0.8333, 0.4346], ["Ga", 1.0, 0.3333, 0.4346], ["N", 0.0, 0.5, 0.4208], ["N", 0.1667, 0.8333, 0.4208], ["N", 0.0, 0.0, 0.4208], ["N", 0.1667, 0.3333, 0.4208], ["N", 0.3333, 0.6667, 0.4208], ["N", 0.3333, 0.1667, 0.4208], ["N", 0.5, 0.5, 0.4208], ["N", 0.6667, 0.8333, 0.4208], ["N", 0.5, 0.0, 0.4208], ["N", 0.6667, 0.3333, 0.4208], ["N", 0.8333, 0.6667, 0.4208], ["N", 0.8333, 0.1667, 0.4208], ["Ga", 0.0, 0.5, 0.3789], ["Ga", 0.1667, 0.8333, 0.3789], ["Ga", 0.0, 0.0, 0.3789], ["Ga", 0.1667, 0.3333, 0.3789], ["Ga", 0.3333, 0.6667, 0.3789], ["Ga", 0.3333, 0.1667, 0.3789], ["Ga", 0.5, 0.5, 0.3789], ["Ga", 0.6667, 0.8333, 0.3789], ["Ga", 0.5, 0.0, 0.3789], ["Ga", 0.6667, 0.3333, 0.3789], ["Ga", 0.8333, 0.6667, 0.3789], ["Ga", 0.8333, 0.1667, 0.3789], ["N", 0.1667, 0.6667, 0.3651], ["N", 0.3333, 1.0, 0.3651], ["N", 0.1667, 0.1667, 0.3651], ["N", 0.3333, 0.5, 0.3651], ["N", 0.5, 0.8333, 0.3651], ["N", 0.5, 0.3333, 0.3651], ["N", 0.6667, 0.6667, 0.3651], ["N", 0.8333, 1.0, 0.3651], ["N", 0.6667, 0.1667, 0.3651], ["N", 0.8333, 0.5, 0.3651], ["N", 0.0, 0.8333, 0.3651], ["N", 1.0, 0.3333, 0.3651], ["H", 0.3333, 1.0, 0.3433], ["H", 0.1667, 0.1667, 0.3433], ["H", 0.3333, 0.5, 0.3433], ["H", 0.5, 0.8333, 0.3433], ["H", 0.6667, 0.6667, 0.3433], ["H", 0.6667, 0.1667, 0.3433], ["H", 0.8333, 0.5, 0.3433], ["H", 0.0, 0.8333, 0.3433], ["H", 1.0, 0.3333, 0.3433], ["Ga", 0.0014, 0.4961, 0.0006], ["Ga", 0.1721, 0.8333, 0.0015], ["Ga", 0.002, 0.9976, 0.9991], ["Ga", 0.1682, 0.3337, 0.9989], ["Ga", 0.3388, 0.6712, 0.9987], ["Ga", 0.3378, 0.1703, 0.998], ["Ga", 0.5004, 0.5001, 0.9982], ["Ga", 0.6683, 0.8334, 0.0007], ["Ga", 0.5029, 0.002, 0.0014], ["Ga", 0.6718, 0.3383, 0.0011], ["Ga", 0.8426, 0.6705, 0.0004], ["Ga", 0.8339, 0.161, 0.0013], ["N", 0.1695, 0.6641, 0.0135], ["N", 0.3356, 0.0044, 0.0141], ["N", 0.1689, 0.1665, 0.0123], ["N", 0.3342, 0.5018, 0.0129], ["N", 0.5033, 0.8355, 0.0146], ["N", 0.5018, 0.3359, 0.0135], ["N", 0.6698, 0.6648, 0.0126], ["N", 0.8361, 0.9956, 0.0146], ["N", 0.6709, 0.1696, 0.0141], ["N", 0.8383, 0.5026, 0.0146], ["N", 0.0066, 0.8359, 0.0145], ["N", 0.0018, 0.3296, 0.0141], ["Ga", 0.1673, 0.666, 0.0554], ["Ga", 0.3336, 0.0014, 0.0556], ["Ga", 0.1671, 0.1666, 0.0546], ["Ga", 0.3334, 0.5003, 0.0549], ["Ga", 0.5002, 0.8333, 0.0558], ["Ga", 0.4997, 0.3337, 0.0552], ["Ga", 0.6668, 0.6657, 0.055], ["Ga", 0.8339, 0.9991, 0.0559], ["Ga", 0.6674, 0.1672, 0.0558], ["Ga", 0.8341, 0.5005, 0.0559], ["Ga", 0.0008, 0.834, 0.0558], ["Ga", 0.0007, 0.3329, 0.0556], ["N", 0.0, 0.5, 0.0694], ["N", 0.1667, 0.8333, 0.0694], ["N", 0.0, 0.0, 0.0694], ["N", 0.1667, 0.3333, 0.0694], ["N", 0.3333, 0.6667, 0.0694], ["N", 0.3333, 0.1667, 0.0694], ["N", 0.5, 0.5, 0.0694], ["N", 0.6667, 0.8333, 0.0694], ["N", 0.5, 0.0, 0.0694], ["N", 0.6667, 0.3333, 0.0694], ["N", 0.8333, 0.6667, 0.0694], ["N", 0.8333, 0.1667, 0.0694], ["Ga", 0.0, 0.5, 0.1114], ["Ga", 0.1667, 0.8333, 0.1114], ["Ga", 0.0, 0.0, 0.1114], ["Ga", 0.1667, 0.3333, 0.1114], ["Ga", 0.3333, 0.6667, 0.1114], ["Ga", 0.3333, 0.1667, 0.1114], ["Ga", 0.5, 0.5, 0.1114], ["Ga", 0.6667, 0.8333, 0.1114], ["Ga", 0.5, 0.0, 0.1114], ["Ga", 0.6667, 0.3333, 0.1114], ["Ga", 0.8333, 0.6667, 0.1114], ["Ga", 0.8333, 0.1667, 0.1114], ["N", 0.1667, 0.6667, 0.1251], ["N", 0.3333, 1.0, 0.1251], ["N", 0.1667, 0.1667, 0.1251], ["N", 0.3333, 0.5, 0.1251], ["N", 0.5, 0.8333, 0.1251], ["N", 0.5, 0.3333, 0.1251], ["N", 0.6667, 0.6667, 0.1251], ["N", 0.8333, 1.0, 0.1251], ["N", 0.6667, 0.1667, 0.1251], ["N", 0.8333, 0.5, 0.1251], ["N", 0.0, 0.8333, 0.1251], ["N", 1.0, 0.3333, 0.1251], ["Ga", 0.1667, 0.6667, 0.1671], ["Ga", 0.3333, 1.0, 0.1671], ["Ga", 0.1667, 0.1667, 0.1671], ["Ga", 0.3333, 0.5, 0.1671], ["Ga", 0.5, 0.8333, 0.1671], ["Ga", 0.5, 0.3333, 0.1671], ["Ga", 0.6667, 0.6667, 0.1671], ["Ga", 0.8333, 1.0, 0.1671], ["Ga", 0.6667, 0.1667, 0.1671], ["Ga", 0.8333, 0.5, 0.1671], ["Ga", 0.0, 0.8333, 0.1671], ["Ga", 1.0, 0.3333, 0.1671], ["N", 0.0, 0.5, 0.1808], ["N", 0.1667, 0.8333, 0.1808], ["N", 0.0, 0.0, 0.1808], ["N", 0.1667, 0.3333, 0.1808], ["N", 0.3333, 0.6667, 0.1808], ["N", 0.3333, 0.1667, 0.1808], ["N", 0.5, 0.5, 0.1808], ["N", 0.6667, 0.8333, 0.1808], ["N", 0.5, 0.0, 0.1808], ["N", 0.6667, 0.3333, 0.1808], ["N", 0.8333, 0.6667, 0.1808], ["N", 0.8333, 0.1667, 0.1808], ["Ga", 0.0, 0.5, 0.2228], ["Ga", 0.1667, 0.8333, 0.2228], ["Ga", 0.0, 0.0, 0.2228], ["Ga", 0.1667, 0.3333, 0.2228], ["Ga", 0.3333, 0.6667, 0.2228], ["Ga", 0.3333, 0.1667, 0.2228], ["Ga", 0.5, 0.5, 0.2228], ["Ga", 0.6667, 0.8333, 0.2228], ["Ga", 0.5, 0.0, 0.2228], ["Ga", 0.6667, 0.3333, 0.2228], ["Ga", 0.8333, 0.6667, 0.2228], ["Ga", 0.8333, 0.1667, 0.2228], ["N", 0.1667, 0.6667, 0.2365], ["N", 0.3333, 1.0, 0.2365], ["N", 0.1667, 0.1667, 0.2365], ["N", 0.3333, 0.5, 0.2365], ["N", 0.5, 0.8333, 0.2365], ["N", 0.5, 0.3333, 0.2365], ["N", 0.6667, 0.6667, 0.2365], ["N", 0.8333, 1.0, 0.2365], ["N", 0.6667, 0.1667, 0.2365], ["N", 0.8333, 0.5, 0.2365], ["N", 0.0, 0.8333, 0.2365], ["N", 1.0, 0.3333, 0.2365], ["H", 0.3333, 1.0, 0.2584], ["H", 0.1667, 0.1667, 0.2584], ["H", 0.3333, 0.5, 0.2584], ["H", 0.5, 0.8333, 0.2584], ["H", 0.6667, 0.6667, 0.2584], ["H", 0.6667, 0.1667, 0.2584], ["H", 0.8333, 0.5, 0.2584], ["H", 0.0, 0.8333, 0.2584], ["H", 1.0, 0.3333, 0.2584], ["O", 0.1726, 0.8622, 0.6417], ["Sn", 0.3301, 0.0006, 0.6678], ["O", 0.4633, 0.3609, 0.8304], ["O", 0.8181, 0.5479, 0.805], ["O", 0.8425, 0.1299, 0.9627], ["O", 0.0978, 0.3943, 0.9043], ["Sn", 0.9619, 0.6951, 0.7304], ["O", 0.6683, 0.781, 0.9086], ["O", 0.2431, 0.3512, 0.8568], ["O", 0.1911, 0.8307, 0.9621], ["Sn", 0.7163, 0.1346, 0.8521], ["Sn", 0.7878, 0.7083, 0.8838], ["O", 0.37, 0.7136, 0.9598], ["O", 0.6954, 0.0283, 0.8138], ["O", 0.0041, 0.4211, 0.746], ["Sn", 0.2498, 0.238, 0.8221], ["Sn", 0.8334, 0.999, 0.662], ["O", 0.6627, 0.3614, 0.6393], ["Sn", 0.3581, 0.7504, 0.8648], ["O", 0.7188, 0.2258, 0.749], ["Sn", 0.8307, 0.5022, 0.9381], ["O", 0.4801, 0.1711, 0.6904], ["O", 0.3863, 0.7576, 0.9077], ["O", 0.479, 0.9799, 0.6424], ["O", 0.7216, 0.5541, 0.9124], ["O", 0.9709, 0.4831, 0.6402], ["O", 0.1544, 0.3598, 0.6409], ["O", 0.344, 0.8442, 0.69], ["O", 0.6728, 0.9464, 0.6916], ["O", 0.1504, 0.7314, 0.7387], ["Sn", 0.8264, 0.9451, 0.9339], ["O", 0.4401, 0.2972, 0.8967], ["O", 0.4705, 0.4774, 0.6418], ["O", 0.1435, 0.0686, 0.7968], ["O", 0.8572, 0.8611, 0.686], ["O", 0.3253, 0.9118, 0.8628], ["O", 0.2302, 0.9411, 0.9129], ["Sn", 0.4936, 0.7161, 0.7674], ["O", 0.8592, 0.4723, 0.8552], ["Sn", 0.9875, 0.4741, 0.8857], ["Sn", 0.3639, 0.8889, 0.9345], ["O", 0.5332, 0.9056, 0.7582], ["O", 0.8321, 0.0235, 0.7427], ["O", 0.1322, 0.1852, 0.7406], ["Sn", 0.3735, 0.0979, 0.8826], ["O", 0.0489, 0.1036, 0.8452], ["Sn", 0.625, 0.8257, 0.8325], ["O", 0.6565, 0.4577, 0.6907], ["O", 0.4694, 0.6548, 0.8573], ["O", 0.4343, 0.0735, 0.7909], ["Sn", 0.3226, 0.499, 0.6653], ["Sn", 0.0039, 0.6277, 0.8294], ["O", 0.8638, 0.898, 0.7968], ["Sn", 0.6659, 0.4, 0.8333], ["Sn", 0.0489, 0.8305, 0.9347], ["Sn", 0.9896, 0.0468, 0.7697], ["O", 0.8913, 0.6776, 0.962], ["O", 0.3928, 0.5025, 0.9079], ["Sn", 0.0616, 0.2148, 0.8802], ["O", 0.9883, 0.962, 0.9597], ["Mg", 0.8954, 0.2187, 0.7371], ["O", 0.6521, 0.5516, 0.8577], ["O", 0.3629, 0.2006, 0.9583], ["Sn", 0.8262, 0.5114, 0.665], ["Sn", 0.447, 0.4604, 0.8686], ["O", 0.6737, 0.3573, 0.962], ["Sn", 0.9822, 0.9116, 0.8294], ["Sn", 0.155, 0.1612, 0.7007], ["Sn", 0.6117, 0.0826, 0.7806], ["Sn", 0.1337, 0.4184, 0.7768], ["Sn", 0.7559, 0.8487, 0.7216], ["O", 0.6598, 0.8563, 0.6393], ["O", 0.164, 0.9973, 0.6885], ["O", 0.1426, 0.6118, 0.8585], ["O", 0.3888, 0.8015, 0.8209], ["O", 0.897, 0.1178, 0.9101], ["O", 0.4703, 0.5037, 0.9589], ["O", 0.4963, 0.0718, 0.9101], ["O", 0.1586, 0.3276, 0.9586], ["O", 0.8065, 0.5096, 0.7425], ["O", 0.5903, 0.2134, 0.8559], ["Mg", 0.6751, 0.3122, 0.7143], ["O", 0.4228, 0.6602, 0.6938], ["O", 0.9707, 0.6727, 0.6888], ["O", 0.3537, 0.1663, 0.6406], ["O", 0.1705, 0.1763, 0.9088], ["O", 0.3248, 0.335, 0.6867], ["O", 0.9323, 0.8703, 0.908], ["O", 0.9323, 0.8503, 0.7409], ["O", 0.6641, 0.8273, 0.961], ["O", 0.6029, 0.684, 0.7381], ["O", 0.8522, 0.6707, 0.6397], ["O", 0.0356, 0.5071, 0.7994], ["Sn", 0.2492, 0.6619, 0.7149], ["O", 0.7152, 0.2787, 0.804], ["Sn", 0.8518, 0.4216, 0.775], ["O", 0.0064, 0.6355, 0.9136], ["Sn", 0.4969, 0.6744, 0.9338], ["O", 0.3607, 0.6688, 0.6401], ["O", 0.9732, 0.2192, 0.7796], ["O", 0.7936, 0.8485, 0.8531], ["O", 0.9163, 0.2627, 0.8611], ["O", 0.5003, 0.0241, 0.9629], ["Sn", 0.9705, 0.2947, 0.9389], ["Mg", 0.533, 0.1973, 0.9421], ["Mg", 0.0005, 0.838, 0.6631], ["O", 0.2758, 0.3951, 0.7959], ["O", 0.5719, 0.6893, 0.8017], ["O", 0.986, 0.9933, 0.6398], ["O", 0.5975, 0.9369, 0.8645], ["O", 0.8375, 0.3463, 0.9147], ["O", 0.9826, 0.1754, 0.6886], ["O", 0.111, 0.8187, 0.8107], ["Sn", 0.4958, 0.3299, 0.6655], ["O", 0.2842, 0.0907, 0.8435], ["O", 0.9726, 0.4558, 0.962], ["Sn", 0.3149, 0.9419, 0.82], ["O", 0.8471, 0.1688, 0.6406], ["Sn", 0.3193, 0.3239, 0.9331], ["Sn", 0.9845, 0.3401, 0.6657], ["Sn", 0.499, 0.8343, 0.6668], ["O", 0.9598, 0.7543, 0.8558], ["O", 0.2985, 0.5913, 0.7523], ["O", 0.8381, 0.3523, 0.6886], ["O", 0.1559, 0.4882, 0.689]]}, "structure_after_r2scan": {"lattice_angstrom": [[9.567, 5.524, 0.0], [-9.567, 5.524, 0.0], [0.0, 0.0, 46.637]], "sites_fractional": [["Ga", 0.9942, 0.5008, 0.6011], ["Ga", 0.1645, 0.8373, 0.6036], ["Ga", 0.9961, 0.9992, 0.6015], ["Ga", 0.1618, 0.335, 0.6014], ["Ga", 0.3318, 0.6681, 0.6012], ["Ga", 0.3311, 0.1664, 0.6014], ["Ga", 0.4949, 0.4991, 0.6021], ["Ga", 0.6616, 0.8341, 0.6007], ["Ga", 0.4948, 0.9992, 0.6027], ["Ga", 0.6633, 0.3361, 0.601], ["Ga", 0.832, 0.6676, 0.6018], ["Ga", 0.8306, 0.167, 0.6009], ["N", 0.1638, 0.6685, 0.5893], ["N", 0.3312, 0.0004, 0.588], ["N", 0.1641, 0.1686, 0.5888], ["N", 0.3299, 0.5002, 0.5879], ["N", 0.4961, 0.8352, 0.5875], ["N", 0.4958, 0.3345, 0.5876], ["N", 0.6623, 0.6662, 0.5889], ["N", 0.8296, 0.0003, 0.5874], ["N", 0.6624, 0.1665, 0.589], ["N", 0.8299, 0.5008, 0.587], ["N", 0.9986, 0.8343, 0.5878], ["N", 0.9961, 0.3346, 0.5876], ["Ga", 0.1663, 0.6675, 0.5466], ["Ga", 0.333, 0.9996, 0.5463], ["Ga", 0.1664, 0.1669, 0.5464], ["Ga", 0.3331, 0.5, 0.546], ["Ga", 0.4995, 0.834, 0.5459], ["Ga", 0.4994, 0.3336, 0.5459], ["Ga", 0.6663, 0.6664, 0.5464], ["Ga", 0.8332, 0.0, 0.5458], ["Ga", 0.6657, 0.1663, 0.5464], ["Ga", 0.833, 0.5003, 0.5457], ["Ga", 0.0003, 0.8334, 0.5462], ["Ga", 0.9996, 0.3337, 0.5458], ["N", 0.0, 0.5, 0.5322], ["N", 0.1667, 0.8333, 0.5322], ["N", 0.0, 0.0, 0.5322], ["N", 0.1667, 0.3333, 0.5322], ["N", 0.3333, 0.6667, 0.5322], ["N", 0.3333, 0.1667, 0.5322], ["N", 0.5, 0.5, 0.5322], ["N", 0.6667, 0.8333, 0.5322], ["N", 0.5, 0.0, 0.5322], ["N", 0.6667, 0.3333, 0.5322], ["N", 0.8333, 0.6667, 0.5322], ["N", 0.8333, 0.1667, 0.5322], ["Ga", 0.0, 0.5, 0.4902], ["Ga", 0.1667, 0.8333, 0.4902], ["Ga", 0.0, 0.0, 0.4902], ["Ga", 0.1667, 0.3333, 0.4902], ["Ga", 0.3333, 0.6667, 0.4902], ["Ga", 0.3333, 0.1667, 0.4902], ["Ga", 0.5, 0.5, 0.4902], ["Ga", 0.6667, 0.8333, 0.4902], ["Ga", 0.5, 0.0, 0.4902], ["Ga", 0.6667, 0.3333, 0.4902], ["Ga", 0.8333, 0.6667, 0.4902], ["Ga", 0.8333, 0.1667, 0.4902], ["N", 0.1667, 0.6667, 0.4765], ["N", 0.3333, 1.0, 0.4765], ["N", 0.1667, 0.1667, 0.4765], ["N", 0.3333, 0.5, 0.4765], ["N", 0.5, 0.8333, 0.4765], ["N", 0.5, 0.3333, 0.4765], ["N", 0.6667, 0.6667, 0.4765], ["N", 0.8333, 1.0, 0.4765], ["N", 0.6667, 0.1667, 0.4765], ["N", 0.8333, 0.5, 0.4765], ["N", 0.0, 0.8333, 0.4765], ["N", 1.0, 0.3333, 0.4765], ["Ga", 0.1667, 0.6667, 0.4346], ["Ga", 0.3333, 1.0, 0.4346], ["Ga", 0.1667, 0.1667, 0.4346], ["Ga", 0.3333, 0.5, 0.4346], ["Ga", 0.5, 0.8333, 0.4346], ["Ga", 0.5, 0.3333, 0.4346], ["Ga", 0.6667, 0.6667, 0.4346], ["Ga", 0.8333, 1.0, 0.4346], ["Ga", 0.6667, 0.1667, 0.4346], ["Ga", 0.8333, 0.5, 0.4346], ["Ga", 0.0, 0.8333, 0.4346], ["Ga", 1.0, 0.3333, 0.4346], ["N", 0.0, 0.5, 0.4208], ["N", 0.1667, 0.8333, 0.4208], ["N", 0.0, 0.0, 0.4208], ["N", 0.1667, 0.3333, 0.4208], ["N", 0.3333, 0.6667, 0.4208], ["N", 0.3333, 0.1667, 0.4208], ["N", 0.5, 0.5, 0.4208], ["N", 0.6667, 0.8333, 0.4208], ["N", 0.5, 0.0, 0.4208], ["N", 0.6667, 0.3333, 0.4208], ["N", 0.8333, 0.6667, 0.4208], ["N", 0.8333, 0.1667, 0.4208], ["Ga", 0.0, 0.5, 0.3789], ["Ga", 0.1667, 0.8333, 0.3789], ["Ga", 0.0, 0.0, 0.3789], ["Ga", 0.1667, 0.3333, 0.3789], ["Ga", 0.3333, 0.6667, 0.3789], ["Ga", 0.3333, 0.1667, 0.3789], ["Ga", 0.5, 0.5, 0.3789], ["Ga", 0.6667, 0.8333, 0.3789], ["Ga", 0.5, 0.0, 0.3789], ["Ga", 0.6667, 0.3333, 0.3789], ["Ga", 0.8333, 0.6667, 0.3789], ["Ga", 0.8333, 0.1667, 0.3789], ["N", 0.1667, 0.6667, 0.3651], ["N", 0.3333, 1.0, 0.3651], ["N", 0.1667, 0.1667, 0.3651], ["N", 0.3333, 0.5, 0.3651], ["N", 0.5, 0.8333, 0.3651], ["N", 0.5, 0.3333, 0.3651], ["N", 0.6667, 0.6667, 0.3651], ["N", 0.8333, 1.0, 0.3651], ["N", 0.6667, 0.1667, 0.3651], ["N", 0.8333, 0.5, 0.3651], ["N", 0.0, 0.8333, 0.3651], ["N", 1.0, 0.3333, 0.3651], ["H", 0.3333, 1.0, 0.3433], ["H", 0.1667, 0.1667, 0.3433], ["H", 0.3333, 0.5, 0.3433], ["H", 0.5, 0.8333, 0.3433], ["H", 0.6667, 0.6667, 0.3433], ["H", 0.6667, 0.1667, 0.3433], ["H", 0.8333, 0.5, 0.3433], ["H", 0.0, 0.8333, 0.3433], ["H", 1.0, 0.3333, 0.3433], ["Ga", 0.0019, 0.4942, 0.0006], ["Ga", 0.173, 0.8327, 0.0012], ["Ga", 0.0019, 0.996, 0.9989], ["Ga", 0.1683, 0.3325, 0.9987], ["Ga", 0.3389, 0.67, 0.9981], ["Ga", 0.3382, 0.1692, 0.9979], ["Ga", 0.5005, 0.4992, 0.998], ["Ga", 0.6686, 0.8324, 0.0003], ["Ga", 0.5029, 0.0004, 0.0011], ["Ga", 0.6714, 0.3361, 0.0012], ["Ga", 0.8435, 0.6691, 0.0002], ["Ga", 0.8345, 0.16, 0.0012], ["N", 0.1701, 0.6633, 0.0131], ["N", 0.3362, 0.0035, 0.0139], ["N", 0.1692, 0.1654, 0.012], ["N", 0.3345, 0.5011, 0.0126], ["N", 0.5032, 0.8335, 0.0141], ["N", 0.502, 0.3351, 0.0133], ["N", 0.6706, 0.664, 0.0123], ["N", 0.8362, 0.994, 0.0144], ["N", 0.6709, 0.1676, 0.014], ["N", 0.8387, 0.5011, 0.0144], ["N", 0.0072, 0.8347, 0.0143], ["N", 0.0025, 0.3283, 0.0142], ["Ga", 0.1675, 0.666, 0.0553], ["Ga", 0.3337, 0.0013, 0.0555], ["Ga", 0.1671, 0.1664, 0.0546], ["Ga", 0.3333, 0.5004, 0.0548], ["Ga", 0.5002, 0.8331, 0.0556], ["Ga", 0.4997, 0.3337, 0.0552], ["Ga", 0.6669, 0.6657, 0.0549], ["Ga", 0.8339, 0.9989, 0.0558], ["Ga", 0.6673, 0.1669, 0.0557], ["Ga", 0.8341, 0.5004, 0.0558], ["Ga", 0.0009, 0.8339, 0.0557], ["Ga", 0.0008, 0.3326, 0.0557], ["N", 0.0, 0.5, 0.0694], ["N", 0.1667, 0.8333, 0.0694], ["N", 0.0, 0.0, 0.0694], ["N", 0.1667, 0.3333, 0.0694], ["N", 0.3333, 0.6667, 0.0694], ["N", 0.3333, 0.1667, 0.0694], ["N", 0.5, 0.5, 0.0694], ["N", 0.6667, 0.8333, 0.0694], ["N", 0.5, 0.0, 0.0694], ["N", 0.6667, 0.3333, 0.0694], ["N", 0.8333, 0.6667, 0.0694], ["N", 0.8333, 0.1667, 0.0694], ["Ga", 0.0, 0.5, 0.1114], ["Ga", 0.1667, 0.8333, 0.1114], ["Ga", 0.0, 0.0, 0.1114], ["Ga", 0.1667, 0.3333, 0.1114], ["Ga", 0.3333, 0.6667, 0.1114], ["Ga", 0.3333, 0.1667, 0.1114], ["Ga", 0.5, 0.5, 0.1114], ["Ga", 0.6667, 0.8333, 0.1114], ["Ga", 0.5, 0.0, 0.1114], ["Ga", 0.6667, 0.3333, 0.1114], ["Ga", 0.8333, 0.6667, 0.1114], ["Ga", 0.8333, 0.1667, 0.1114], ["N", 0.1667, 0.6667, 0.1251], ["N", 0.3333, 1.0, 0.1251], ["N", 0.1667, 0.1667, 0.1251], ["N", 0.3333, 0.5, 0.1251], ["N", 0.5, 0.8333, 0.1251], ["N", 0.5, 0.3333, 0.1251], ["N", 0.6667, 0.6667, 0.1251], ["N", 0.8333, 1.0, 0.1251], ["N", 0.6667, 0.1667, 0.1251], ["N", 0.8333, 0.5, 0.1251], ["N", 0.0, 0.8333, 0.1251], ["N", 1.0, 0.3333, 0.1251], ["Ga", 0.1667, 0.6667, 0.1671], ["Ga", 0.3333, 1.0, 0.1671], ["Ga", 0.1667, 0.1667, 0.1671], ["Ga", 0.3333, 0.5, 0.1671], ["Ga", 0.5, 0.8333, 0.1671], ["Ga", 0.5, 0.3333, 0.1671], ["Ga", 0.6667, 0.6667, 0.1671], ["Ga", 0.8333, 1.0, 0.1671], ["Ga", 0.6667, 0.1667, 0.1671], ["Ga", 0.8333, 0.5, 0.1671], ["Ga", 0.0, 0.8333, 0.1671], ["Ga", 1.0, 0.3333, 0.1671], ["N", 0.0, 0.5, 0.1808], ["N", 0.1667, 0.8333, 0.1808], ["N", 0.0, 0.0, 0.1808], ["N", 0.1667, 0.3333, 0.1808], ["N", 0.3333, 0.6667, 0.1808], ["N", 0.3333, 0.1667, 0.1808], ["N", 0.5, 0.5, 0.1808], ["N", 0.6667, 0.8333, 0.1808], ["N", 0.5, 0.0, 0.1808], ["N", 0.6667, 0.3333, 0.1808], ["N", 0.8333, 0.6667, 0.1808], ["N", 0.8333, 0.1667, 0.1808], ["Ga", 0.0, 0.5, 0.2228], ["Ga", 0.1667, 0.8333, 0.2228], ["Ga", 0.0, 0.0, 0.2228], ["Ga", 0.1667, 0.3333, 0.2228], ["Ga", 0.3333, 0.6667, 0.2228], ["Ga", 0.3333, 0.1667, 0.2228], ["Ga", 0.5, 0.5, 0.2228], ["Ga", 0.6667, 0.8333, 0.2228], ["Ga", 0.5, 0.0, 0.2228], ["Ga", 0.6667, 0.3333, 0.2228], ["Ga", 0.8333, 0.6667, 0.2228], ["Ga", 0.8333, 0.1667, 0.2228], ["N", 0.1667, 0.6667, 0.2365], ["N", 0.3333, 1.0, 0.2365], ["N", 0.1667, 0.1667, 0.2365], ["N", 0.3333, 0.5, 0.2365], ["N", 0.5, 0.8333, 0.2365], ["N", 0.5, 0.3333, 0.2365], ["N", 0.6667, 0.6667, 0.2365], ["N", 0.8333, 1.0, 0.2365], ["N", 0.6667, 0.1667, 0.2365], ["N", 0.8333, 0.5, 0.2365], ["N", 0.0, 0.8333, 0.2365], ["N", 1.0, 0.3333, 0.2365], ["H", 0.3333, 1.0, 0.2584], ["H", 0.1667, 0.1667, 0.2584], ["H", 0.3333, 0.5, 0.2584], ["H", 0.5, 0.8333, 0.2584], ["H", 0.6667, 0.6667, 0.2584], ["H", 0.6667, 0.1667, 0.2584], ["H", 0.8333, 0.5, 0.2584], ["H", 0.0, 0.8333, 0.2584], ["H", 1.0, 0.3333, 0.2584], ["O", 0.1661, 0.8618, 0.6426], ["Sn", 0.3231, 0.001, 0.6684], ["O", 0.4623, 0.3455, 0.8292], ["O", 0.8117, 0.5213, 0.8045], ["O", 0.845, 0.1277, 0.9628], ["O", 0.0957, 0.3843, 0.9025], ["Sn", 0.9474, 0.6836, 0.7323], ["O", 0.6699, 0.7685, 0.9083], ["O", 0.2389, 0.3374, 0.8548], ["O", 0.1955, 0.8316, 0.9617], ["Sn", 0.7203, 0.1241, 0.8429], ["Sn", 0.7873, 0.6923, 0.8845], ["O", 0.3689, 0.708, 0.9585], ["O", 0.6856, 0.9991, 0.8062], ["O", 0.9794, 0.3665, 0.7475], ["Sn", 0.246, 0.2212, 0.8209], ["Sn", 0.8281, 0.9968, 0.6626], ["O", 0.6572, 0.36, 0.6399], ["Sn", 0.3736, 0.7439, 0.8613], ["O", 0.6957, 0.2046, 0.7465], ["Sn", 0.835, 0.4958, 0.9389], ["O", 0.4709, 0.1709, 0.6912], ["O", 0.3949, 0.7537, 0.9054], ["O", 0.4731, 0.9799, 0.643], ["O", 0.7216, 0.5388, 0.9126], ["O", 0.9639, 0.4807, 0.6408], ["O", 0.1517, 0.361, 0.6412], ["O", 0.3386, 0.8456, 0.691], ["O", 0.6695, 0.9528, 0.6926], ["O", 0.1338, 0.7113, 0.7399], ["Sn", 0.8274, 0.9363, 0.9333], ["O", 0.4335, 0.2821, 0.8939], ["O", 0.465, 0.4763, 0.6424], ["O", 0.1322, 0.046, 0.796], ["O", 0.8526, 0.8649, 0.6883], ["O", 0.3383, 0.903, 0.8601], ["O", 0.233, 0.9313, 0.9107], ["Sn", 0.4714, 0.6857, 0.7677], ["O", 0.8619, 0.4523, 0.8544], ["Sn", 0.9946, 0.4773, 0.8863], ["Sn", 0.3667, 0.8812, 0.9332], ["O", 0.505, 0.8685, 0.7532], ["O", 0.8178, 0.0205, 0.7453], ["O", 0.1158, 0.1799, 0.7432], ["Sn", 0.3848, 0.0877, 0.8799], ["O", 0.0566, 0.0825, 0.8468], ["Sn", 0.6509, 0.8125, 0.8286], ["O", 0.6509, 0.4564, 0.6911], ["O", 0.4786, 0.6432, 0.8549], ["O", 0.4265, 0.0521, 0.7877], ["Sn", 0.3186, 0.4999, 0.6658], ["Sn", 0.0047, 0.607, 0.8282], ["O", 0.8507, 0.8797, 0.8008], ["Sn", 0.6642, 0.3849, 0.834], ["Sn", 0.0546, 0.8283, 0.9342], ["Sn", 0.9711, 0.0354, 0.7729], ["O", 0.8952, 0.6739, 0.9618], ["O", 0.3949, 0.493, 0.9068], ["Sn", 0.0553, 0.2017, 0.879], ["O", 0.9886, 0.9567, 0.9594], ["Mg", 0.8564, 0.1969, 0.7254], ["O", 0.6517, 0.5352, 0.8579], ["O", 0.3636, 0.197, 0.9579], ["Sn", 0.8199, 0.5079, 0.6655], ["Sn", 0.4429, 0.4461, 0.8671], ["O", 0.6751, 0.3495, 0.9619], ["Sn", 0.9883, 0.8937, 0.8307], ["Sn", 0.1493, 0.1621, 0.7035], ["Sn", 0.5939, 0.0494, 0.7751], ["Sn", 0.1233, 0.3841, 0.7763], ["Sn", 0.7433, 0.8435, 0.7234], ["O", 0.6547, 0.8563, 0.6401], ["O", 0.158, 0.9997, 0.6898], ["O", 0.1477, 0.6042, 0.8578], ["O", 0.368, 0.7736, 0.8163], ["O", 0.8949, 0.1083, 0.91], ["O", 0.4688, 0.4997, 0.9585], ["O", 0.5001, 0.0637, 0.9096], ["O", 0.1593, 0.3248, 0.9583], ["O", 0.8044, 0.4902, 0.7433], ["O", 0.5914, 0.1965, 0.8547], ["Mg", 0.6636, 0.3131, 0.7156], ["O", 0.4214, 0.6625, 0.6941], ["O", 0.958, 0.6684, 0.6904], ["O", 0.3491, 0.1659, 0.6409], ["O", 0.1642, 0.1712, 0.9092], ["O", 0.3169, 0.3339, 0.6878], ["O", 0.9325, 0.8591, 0.9078], ["O", 0.9144, 0.8367, 0.7435], ["O", 0.6638, 0.8243, 0.9604], ["O", 0.5942, 0.6709, 0.7381], ["O", 0.8474, 0.6688, 0.6406], ["O", 0.0354, 0.4904, 0.7974], ["Sn", 0.2491, 0.6634, 0.7158], ["O", 0.7134, 0.2485, 0.8043], ["Sn", 0.8464, 0.3933, 0.7753], ["O", 0.0104, 0.632, 0.9138], ["Sn", 0.496, 0.6669, 0.9327], ["O", 0.3576, 0.6697, 0.6406], ["O", 0.9814, 0.2002, 0.7924], ["O", 0.8012, 0.8345, 0.8546], ["O", 0.9108, 0.2356, 0.8578], ["O", 0.4982, 0.0168, 0.9625], ["Sn", 0.9714, 0.2877, 0.9382], ["Mg", 0.5329, 0.1898, 0.9416], ["Mg", 0.993, 0.8358, 0.6644], ["O", 0.2818, 0.3787, 0.7929], ["O", 0.5659, 0.6648, 0.7998], ["O", 0.978, 0.9878, 0.6404], ["O", 0.6035, 0.9238, 0.8571], ["O", 0.8432, 0.344, 0.9143], ["O", 0.9754, 0.1749, 0.69], ["O", 0.1026, 0.7995, 0.8097], ["Sn", 0.4891, 0.3288, 0.6658], ["O", 0.2869, 0.0743, 0.8406], ["O", 0.9752, 0.4507, 0.962], ["Sn", 0.3093, 0.9221, 0.8175], ["O", 0.8468, 0.1681, 0.641], ["Sn", 0.3167, 0.3166, 0.9325], ["Sn", 0.9829, 0.3408, 0.6655], ["Sn", 0.4944, 0.8366, 0.6674], ["O", 0.9583, 0.73, 0.8558], ["O", 0.281, 0.5664, 0.7509], ["O", 0.8323, 0.3415, 0.6899], ["O", 0.1518, 0.4901, 0.6893]]}, "definitions": "The barrier for holes is the channel's valence edge less the insulator's, and that for electrons is the insulator's conduction edge less the channel's. By our own rule, the glass's valence edge passes over one filled level for every 20 anions, which in oxides usually puts it 0.2 to 0.7 eV under the highest, and with nitrogen can put it further. Its conduction edge passes over up to as many empty levels that are spread over fewer than ten atoms.", "run_times": ["r²SCAN and HSE06 on the channel's crystal (4 atoms): 11 s on 16 vCPUs (Intel Xeon).", "melt, quench and vibrations of the glass with PET-MAD, 6 runs (113 atoms): 1,860 to 3,031 s each on 4 vCPUs (AMD EPYC).", "r²SCAN relaxation of the glass in the DFT code, 5 runs (113 atoms): 324 to 1,145 s each on 16 vCPUs (Intel Xeon).", "levels of the glass in the DFT code, once with HSE06 and twice with dielectric-dependent PBE0, 5 runs (113 atoms): 511 to 1,048 s each on 16 vCPUs (Intel Xeon).", "r²SCAN relaxation of the glass in the DFT code, with no result: 767 s on 16 vCPUs (Intel Xeon).", "melt and quench of the insulator on the channel with PET-MAD, 10 runs (293 atoms): 598 to 2,781 s each on 16 vCPUs (AMD EPYC, Intel Xeon).", "r²SCAN relaxation of the stack in the DFT code, 10 runs (383 atoms): 411 to 1,651 s each on 16 vCPUs (Intel Xeon)."]}